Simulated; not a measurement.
{"formula": "Na3MnPu2Se6", "space_group": "C2/m", "property": "magnetic ground state among collinear orders", "method": {"name": "r²SCAN+rVV10", "program": "dft", "known_error": "On compounds of Ce, Yb and the actinides in our tests, it told rightly whether a magnet has a net moment or is an antiferromagnet in 29 of 41, and gave moments to 30 of 43 that have no magnetic order."}, "notes": ["The moments are spins alone, and a site's is that within a sphere whose radius is about 0.4 of its atom's shortest bond.", "A label such as Se1 counts that element's sites, in the structure's order.", "The values with spin–orbit coupling rest on a further run, with no atom moved and the spins started along c. All the others leave it out. A small change in an actinide's spin doesn't show that the coupling matters little.", "The polarisation is averaged over about 0.1 eV.", "A partly filled 5f shell has several states in r²SCAN, and a calculation can end in one that is up to 0.1 eV per atom above the lowest, with another gap and another ranking of the magnetic orders.", "The moments on plutonium are the spins alone, without the orbital moment, which opposes the spin and is usually as large or larger. The real moments on plutonium, and their order, may be quite different, or they may vanish. With five 5f electrons plutonium's real moment is about 1 μB at most, and with six it is zero, so a larger spin here doesn't mean a larger real moment.", "Without a U, r²SCAN+rVV10 can turn an insulating sulfide or selenide with moments into a metal, as r²SCAN did GaV₄S₈ in our tests, though most such metals had no gap in HSE06 either.", "r²SCAN+rVV10 can give a metal moments that are too large, or that the real one lacks, and can choose the wrong order."], "caution": "Some of these results are doubtful; see the notes after them.", "values": {"magnetic_order": "ferromagnetic", "kind_of_order_is_decided_in_this_method": false, "net_moment_μB_per_formula_unit": 14.0, "magnetisation_T": 0.55, "site_moments_μB": {"Mn": 4.43, "Pu": 4.56, "Se1": -0.05, "Se2": -0.07}, "spin_polarisation_at_fermi_level_percent": 100, "whole_band_gap_of_the_insulating_spin_eV": 2.74, "with_spin_orbit": {"sizes_of_spin_moments_μB": {"Mn": 4.44, "Pu": 4.35}, "net_spin_moment_μB_per_formula_unit": 13.72}, "without_it_on_the_same_k_points": {"sizes_of_spin_moments_μB": {"Mn": 4.43, "Pu": 4.56}, "net_spin_moment_μB_per_formula_unit": 14.0}, "list_of_orders": [{"order": "spins opposed in half of the Mn–Pu pairs at 4.08 Å, half at 7.22 Å and half of the Pu–Pu pairs at 7.23 Å", "energy_meV_per_magnetic_atom": -0.2}, {"order": "parallel spins", "energy_meV_per_magnetic_atom": 0}, {"order": "spins opposed in none of the Mn–Pu pairs at 4.08 Å, all at 7.22 Å and all of the Pu–Pu pairs at 7.23 Å", "energy_meV_per_magnetic_atom": 1.1}, {"order": "spins opposed in all of the Mn–Pu pairs at 4.08 Å, none at 7.22 Å and all of the Pu–Pu pairs at 7.23 Å", "energy_meV_per_magnetic_atom": 16.8}, {"order": "Mn opposed to Pu (spins opposed in all of the Mn–Pu pairs at 4.08 Å, all at 7.22 Å and none of the Pu–Pu pairs at 7.23 Å)", "energy_meV_per_magnetic_atom": 18.0}]}, "structure": {"cell": {"a": 7.049, "b": 12.314, "c": 7.232, "beta": 109.29}, "sites": [["Na", "2a", 0, 0, 0], ["Na", "4g", 0, 0.3323, 0], ["Mn", "2d", 0, 0.5, 0.5], ["Pu", "4h", 0, 0.1663, 0.5], ["Se", "4i", 0.2515, 0, 0.7319], ["Se", "8j", 0.2365, 0.3395, 0.7275]], "relaxed_in": "r²SCAN+rVV10", "starting_structure": "a calculated one from the Alexandria database"}, "ground_state": {"method": "r²SCAN+rVV10", "program": "dft", "energy_above_hull_meV_per_atom": 10}, "notes_on_the_results": {"notes": ["By their coarse meshes of k-points, the list's energies can be several meV off.", "The magnetic order is undecided, since the lowest states are too close to rank with confidence. One of them has opposed spins and no net moment, and the values are for another.", "No state is clearly lower than this one, of those found from 14 collinear starts. The list's distances and energies, per Mn or Pu atom, are from rougher runs with fewer k-points, on the structure relaxed from parallel spins. With the two compared states relaxed and with the full k-points, the best other state lies 1.0 meV per Mn or Pu atom lower. That is so slight that parallel spins are shown by convention. The list leaves out further states, from +3.4 up.", "It is a half-metal, with its gap in the minority spin. r²SCAN puts the filled 5f levels of plutonium too high and the empty ones too low, which can close a gap, and then makes its magnetic order and spin polarisation unreliable.", "Spin–orbit coupling takes the ground state's density of states at the Fermi level from 0.29 to 0.42 per eV per atom."]}}